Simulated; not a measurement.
{"formula": "LaAsO4", "space_group": "I4_1/a", "property": "point defect", "of": {"defect": "Cl on O's site"}, "method": {"name": "DD-RSH-CAM supercell at one k-point, with the atoms held where r²SCAN left them after a search in PBEsol, and corrected for its size", "program": "VASP 6.6.1, with our DFT code for the band gap and the permittivities, and pydefect 0.10.1 for the correction", "known_error": "Seventeen donors' levels were 0.19 eV from measured ones on average, but the six deeper than 0.1 eV were 0.4 off and the worst 1.7."}, "notes": ["Charges from +1 to −1 were calculated, in a supercell of 60 atoms whose images lie 10.1 Å apart. There, at one mean-value k-point, away from Γ, VASP relaxed ten defect structures with PBEsol, and then, with r²SCAN, the best at each charge that the defect held. A relaxation stops, often at its first step in the second functional, once it is predicted to gain under 4 meV more in the first or 8 meV in the second, and that gain is counted. One that runs out of steps may have up to 50 meV left. The size correction (after Kumagai and Oba) uses a static permittivity of 12.6 to 15.5 by axis.", "Only the nearest neighbours are listed, so longer bonds may be left out.", "In our tests on nine oxides of Zn, Cd or main-group metals, DD-RSH-CAM's gap was always wider than the measured one, by 0.7 eV on average. So this gap may be too wide, and levels may lie nearer one edge or both than is given.", "The remaining notes are on the crystal's structure and ground state.", "A real form can lie above another if it is made at high pressure or temperature. DFT can also misrank two forms, as r²SCAN puts rutile above anatase, and hcp Co above bcc.", "The gap in r²SCAN is typically 20 to 30% too narrow, by our tests."], "caution": "Some of these results are doubtful; see the notes after them.", "structure": {"origin_choice": 2, "cell": {"a": 5.189, "c": 11.881}, "sites": [["La", "4a", 0, 0.25, 0.125], ["As", "4b", 0, 0.25, 0.625], ["O", "16f", 0.129, 0.0061, 0.7014]], "relaxed_in": "r²SCAN", "starting_structure": "a calculated one from the Materials Project"}, "values": {"host_band_gap_eV": 8.03, "stable_charges": [1, -1], "transition_levels": [{"charges": "+1/-1", "above_valence_band_eV": 5.51, "below_conduction_band_eV": 2.52}]}, "ground_state": {"method": "r²SCAN", "program": "our DFT code", "energy_above_hull_meV_per_atom": 8, "magnetic_order": "none"}, "notes_on_the_results": {"notes": ["VASP then ran DD-RSH-CAM on three of the defect's structures and on the perfect cell, with the atoms held. Those are the states that were stable in r²SCAN or might become so, and the hybrid hasn't tested any other charge. The valence-band top is the perfect cell's highest level, moved by r²SCAN's step from its k-point to the true top, and the gap of 8.0 eV is DD-RSH-CAM's by our DFT code. DD-RSH-CAM's share of exact exchange falls from 100% at short range to 27% at long range, which is the inverse of the crystal's electronic permittivity, and is half way between at 0.3 Å.", "As the Fermi level rises through the gap, the defect's charge goes from +1 to −1. (+1/−1) lies 5.51 eV above the valence-band top and 2.52 eV below the conduction-band bottom. It takes more than one electron at once (negative U), and there the charge 0 lies 0.34 eV higher.", "Counting from the valence-band top, the study from r²SCAN's energies, in HSE06's gap of 6.3 eV, has (+1/−1) at 4.01 eV. That puts (+1/−1) 2.26 eV below HSE06's conduction-band bottom.", "At a charge of +1, it has 1 As at 2.37 Å, 2 La at 2.81 Å and 4 O at 2.82 to 2.89 Å, where O had 1 As at 1.70 Å, 2 La at 2.51 to 2.54 Å and 4 O at 2.72 to 2.84 Å, and one As atom has moved 0.9 Å away from the defect's site. At a charge of −1, it has 1 As at 2.42 Å, 2 La at 2.75 to 2.78 Å and 1 O at 2.86 Å, where O had 1 As at 1.70 Å, 2 La at 2.51 to 2.54 Å and 1 O at 2.84 Å, and one As atom has moved 0.9 Å away from the defect's site.", "At a charge of −1, DD-RSH-CAM leaves a force of 1.1 eV/Å, net of any in the perfect cell, on an atom, so that state might gain up to some tenths of an eV by relaxing.", "Much of the conduction-band bottom lies on La, whose 4f levels r²SCAN misplaces, so the defect's levels are less sure than usual.", "The remaining notes are on the crystal's structure and ground state.", "The crystal lies 8 meV per atom above another structure of this formula, one from the Materials Project in space group P2_1/c."]}, "run_times": {"this_property": ["Our DFT code, r²SCAN DFPT permittivity and Born charges with their ground state (12 atoms, 75 k-points, further k-points of its own for the field's response): 8 s on 16 vCPUs (AMD EPYC).", "Our DFT code, RPA@r²SCAN dielectric matrix at one q-point with its ground state (12 atoms, 9 k-points, 667 empty bands, 150 eV screening cutoff): 13 s on 16 vCPUs (Intel Xeon).", "Our DFT code, DD-RSH-CAM single point (12 atoms, 32 k-points): 37 s on 16 vCPUs (Intel Xeon).", "Our DFT code, DD-RSH-CAM's screened stand-in single point with band energies (12 atoms, 32 k-points, bands at 4 k-points): 33 s on 16 vCPUs (AMD EPYC).", "Our DFT code, r²SCAN single point (12 atoms, 75 k-points): 8 s on 4 vCPUs (Intel Xeon).", "Our DFT code, HSE06 single point with band energies (12 atoms, 32 k-points, bands at 4 k-points): 36 s on 16 vCPUs (Intel Xeon).", "Our DFT code, r²SCAN single point with band energies (12 atoms, 128 k-points, bands at 4 k-points): 7 s on 4 vCPUs (Intel Xeon).", "Our DFT code, r²SCAN DFPT Γ-point phonons, permittivity and Born charges with their ground state (12 atoms, 75 k-points, further k-points of its own for the field's response): 13 s on 16 vCPUs (AMD EPYC).", "pydefect, finite-size charge corrections, 11 runs: 2 to 3 s each on 4 vCPUs (AMD EPYC), summing to 25 s.", "Its runs, timed or not, include those on the perfect crystal, and the semilocal search for the defect's structures."]}}